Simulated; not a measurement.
{"formula": "Ca3Ga2O6", "space_group": "I4/mmm", "property": "a calculation that gave no result", "of": {"calculation": "a search for hops in a learned potential", "settings": {"ion": "Ca", "by": "interstitial"}}, "method": {"name": "a search for hops in a learned potential, for the crystal as relaxed in r²SCAN", "program": "UPET 0.3.1, and the DFT code"}, "notes": ["The remaining notes are on the crystal's structure and ground state.", "The gap in r²SCAN is typically 20 to 30% too narrow, by our tests."], "structure": {"cell": {"a": 3.766, "c": 18.958}, "sites": [["Ca", "2a", 0, 0, 0], ["Ca", "4e", 0, 0, 0.1821], ["Ga", "4e", 0, 0, 0.3977], ["O", "4e", 0, 0, 0.2999], ["O", "8g", 0, 0.5, 0.0818]], "relaxed_in": "r²SCAN", "starting_structure": "a calculated one from the Open Quantum Materials Database"}, "ground_state": {"method": "r²SCAN", "program": "dft", "energy_above_hull_meV_per_atom": 68, "magnetic_order": "none"}, "notes_on_the_results": {"notes": ["No barrier is given for interstitial Ca in all three directions, since the search in the learned potential failed to reach the saddle of a hop that may decide the barrier, and a second search, in PET-OMat, gave no sound path either. So DFT had no sound path to calculate. The search ran in the learned potential PET-MAD, in a supercell of 99 atoms that repeats every 11.3 Å, with the crystal's lattice held. The interstitial and its saddles were then relaxed again in a cell of 198 atoms (12.4 Å), whose energies are given. The potential has no notion of charge. In PET-MAD the perfect supercell is slightly unstable: relaxed from small random shifts, its atoms end up to 0.31 Å from their sites, and its energy falls by 1.7 meV per atom, or 0.17 eV in all. The hops are those of the distorted supercell, with one of each kind standing for the rest. The interstitial can rest in several forms. Form A is at (0.00, 0.50, 0.25), with 6 O at 2.34 Å, 4 Ga at 3.24 Å and 4 Ca at 2.79 Å. Form B, which is 1.43 eV higher, is at (0.50, 0.50, 0.03), with 5 O at 2.10 to 2.44 Å and 2 Ga at 2.51 to 2.63 Å (2 atoms of Ga and O have moved up to 1.9 Å). Energies are counted from the interstitial's lowest form. The interstitial's lowest hops are one from form A to form A, in which 2 atoms move together, by 2.28 and 2.28 Å, with its saddle at 0.45 eV (0.63 in the smaller cell); one from form A to form A, of 2.65 Å along ⟨110⟩, at 0.81 eV (1.10 in the smaller cell); one from form B to form B, in which 2 atoms move together, by 2.62 and 2.61 Å, at 2.33 eV (3.24 in the smaller cell); one from form A to form B, in which 2 atoms move, but not in step, by 4.74 and 2.28 Å, at 2.46 eV; one from form B to form B, in which 2 atoms move together, by 2.81 and 2.61 Å, at 3.21 eV. Of 27 candidate hops, 8 were followed to a saddle. The search dropped 1 of the 27 beforehand, for lying over about 5 eV halfway or for sliding to another resting place. As the potential relaxes them, without DFT, the hops that it followed to a saddle cross the crystal in all three directions at 2.46 eV, which fails a check and may be far off. That figure doesn't count as a value. Halfway along, and roughly relaxed by the potential in the smaller cell, 2 hops whose saddles weren't reached lie at 0.12 eV (though its saddle is probably over 1.52) and 0.23 eV (though its saddle is probably over 1.52). The search broke down there, so that is no result. Their bands had their highest images at 3.18 eV and 3.10 eV when given up, which is no result either. Every barrier, place, length and energy here, but the perfect crystal's, comes from structures that the learned potential relaxed and DFT didn't. Fixed settings of the search for hops, unless a run says otherwise: BFGS relaxes the defect's forms to 0.015 eV/Å or for 150 steps, whichever comes first. Each hop is first relaxed halfway along, in up to 5 of the roomiest ways past the atoms in between. Only hops that may bear on a barrier, and a few more, get a band, by one of those ways. Another way gets one only if its middle lies below that band's top, so a lower way can be missed. A band starts with 5 to 9 images between its ends, and has springs of 1 eV/Å² and the improved tangent. FIRE moves it to 0.3 eV/Å or for 25 steps, and then, with its top image climbing and looser limits for the others, to 0.04 eV/Å or for 80 steps. A band that passes a resting place is split there. A top image that hasn't settled is then moved on its own, by BFGS. A hop is given up if its ends relax to other places, if over 0.12 eV/Å is left on its top image, or if an atom jumps over 2.2 Å between images. In a larger cell BFGS relaxes each form and saddle to 0.01 eV/Å or for 110 steps, with a saddle kept from moving along its unstable mode, or along its band if none is found. It counts as lost there if its fastest atom's distance to one of its 4 nearest neighbours changes by over 0.3 Å. Any band still running 120 minutes into the search is stopped, and so is any relaxation at 180 minutes. Fixed settings of the denser bands in PET-MAD: up to 12 hops that still have no saddle, and may decide the easiest path or the barrier that was asked for, get such bands from two starts, and keep the lower. Those have 7 to 35 images between their ends, whatever number the run has set, and springs of 5 eV/Å². FIRE moves them whole for up to 250 steps, and only then do their top images climb, by BFGS. They are given up 220 minutes into the search, and in this potential the search's other two limits on time are 180 minutes longer than usual. In the supercell the potential has 0.63 eV for the saddle that limits its own easiest path, and on the same structures, with no atom moved, a second potential, PET-OMat, has 0.63 eV."]}, "run_times": {"this_calculation": ["The learned potential PET-MAD, relaxations and nudged elastic bands for an interstitial's hops, then single points of the smaller cell in PET-OMat (100 atoms, at least 8 paths, minima and saddles relaxed again with 199 atoms): 4.4 h on 16 vCPUs (AMD EPYC).", "The learned potential PET-OMat, relaxations and nudged elastic bands for an interstitial's hops, then single points of the smaller cell in PET-MAD (100 atoms, at least 2 paths, minima and saddles relaxed again with 199 atoms): 58 min on 16 vCPUs (Intel Xeon).", "Together these used 86 vCPU-hours."]}}